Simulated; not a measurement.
{"formula": "Pd3Sn", "space_group": "Pm-3m", "property": "relaxed structure and ground state", "method": {"name": "rev-vdW-DF2", "program": "VASP 6.6.1", "in_general": "The crystal is relaxed with density functional theory in VASP, a plane-wave PAW code, using rev-vdW-DF2, a nonlocal van der Waals functional, with spin. DFT starts from a learned potential's guess (PET-MAD or PET-OMat) where that lies near the starting structure, and from the starting structure too where the guess goes far. A few collinear magnetic orders are tried wherever a moment survives, and the relaxation keeps the starting symmetry unless such an order lowers it. All this is at 0 K, for perfectly ordered crystals, without zero-point energy, spin–orbit coupling or a Hubbard U. VASP gives the energies, forces and stresses, and our own optimiser moves the atoms and the cell, with the stress corrected for the finite cutoff."}, "structure": {"cell": {"a": 4.01}, "sites": [["Pd", "3c", 0, 0.5, 0.5], ["Sn", "1a", 0, 0, 0]], "relaxed_in": "rev-vdW-DF2", "starting_structure": "a measured one from the Crystallography Open Database", "before_relaxation": {"space_group": "Pm-3m", "cell": {"a": 3.967}, "sites": [["Pd", "3c", 0, 0.5, 0.5], ["Sn", "1a", 0, 0, 0]]}}, "values": {"volume_Å3_per_atom": 16.12, "density_g_per_cm3": 11.28, "formation_energy_eV_per_atom": -0.513, "band_gap_eV": 0.0, "magnetic_order": "none"}, "measured": ["Measured at an unlisted temperature: a = 3.967 Å (Shelton et al., The Canadian Mineralogist 19, 599, 1981; COD 9004160). The relaxed volume is 3.3% larger."], "notes_on_the_results": {"notes": ["Relaxed Pd₃Sn: space group Pm-3m, 4 atoms in the primitive cell, 16.12 Å³ per atom, 11.28 g/cm³", "Neighbours: Pd has 8 Pd at 2.84 Å and 4 Sn at 2.84 Å [cuboctahedron]. Sn has 12 Pd at 2.84 Å [cuboctahedron].", "Formation energy: −0.513 eV per atom, from fcc Pd (space group Fm-3m, ferromagnetic in rev-vdW-DF2, unlike the real metal) and grey Sn (space group Fd-3m).", "Magnetism: no moments. No lower state came from starting with parallel spins.", "Band gap (rev-vdW-DF2): none, as the valence and conduction bands overlap, by at least 0.52 eV. The density of states at the Fermi level, averaged over about 0.1 eV, is 0.22 per eV per atom."]}, "run_times": {"this_calculation": ["VASP, rev-vdW-DF2 single point, 3 runs (4 atoms, light settings): from 13 s (500 k-points) to 25 s (500 k-points, spin-polarised) on 16 vCPUs (AMD EPYC), summing to 57 s.", "The learned potential PET-OMat, finite-difference Hessian to precondition DFT's relaxation, 2 runs (4 atoms): 8 s each on 4 vCPUs (AMD EPYC).", "VASP, rev-vdW-DF2 relaxation, 2 runs (4 atoms, 3 steps): 40 s (500 k-points) and 1.8 min (13×13×13 k-mesh) on 16 vCPUs.", "VASP, rev-vdW-DF2 single point with band energies (4 atoms, 686 k-points, bands at 353 k-points): 86 s on 16 vCPUs (Intel Xeon).", "Together these used 78 vCPU-minutes."]}}